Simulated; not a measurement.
{"material": "amorphous SiO₂/largely crystalline HfO₂ with an oxide layer of 75% P and 25% Ga", "family": "dipole layers between amorphous silica and largely crystalline hafnia", "design": {"dopant": "P", "codopant": "Ga", "share": 25}, "added_cations_1e14_per_cm2": {"Ga": 1.81, "P": 5.44}, "method": "Learned potentials made this structure. NEP89 quenched the two films, and PET-MAD relaxed them, and then, with every mass set to 25 u, melted the middle of the stack at 5000 K, held it at 3200 K for 4.5 ps, cooled it to 1400 K in 9 ps and then to 100 K, and relaxed it. r²SCAN at 500 eV (PAW, Γ point, dipole correction) then relaxed it for up to 12 steps, towards 0.12 eV/Å. Atoms tagged 0 stayed where the potentials put them, and those tagged 2 moved as one body. The undoped stacks' and crystalline oxides' values were calculated beforehand in the DFT code, with the same PAW files. A threshold shift is the vacuum step of a blank, which is the same stack with a layer of HfO₂, less this stack's. In trials with P alone, no chain of bonds joined the silica to the hafnia in 3 of 16 cells. The shift of such a cell is that of two separate faces with the oxide between them, and not of a bonded gate stack.", "check_against_measurements": "This method missed its check: for six elements, differences between mean shifts were 0.32 V off, where 0.25 was allowed and predicting no change gives 0.44. That supports a large change's direction, and not its size. The other quantities are unchecked. No measured shift was compared for Ga. No measured shift was compared for P.", "limits": "There is no silicon channel, gate metal or fixed charge, and the layer was put at the interface by hand. The potentials have no explicit long-range electrostatics. PET-MAD's energies favour large dipoles more than r²SCAN's do, so it probably exaggerates differences between layers. The slab's free faces can set its gap. The melt's height is fixed by an assumed volume for each oxide, which the added thickness mostly repeats.", "note": "This is one small glass. Its step scatters from glass to glass by 0.6 to 1.2 V, depending on the layer, so only the mean of many is a prediction. A state's shares are as the DFT code divides it among the atoms, and another division would give other shares.", "zero_of_the_shifts": "The blank only adds HfO₂ to HfO₂, which should shift nothing, yet its vacuum step lies 0.26 ± 0.05 V from that of the stack with no layer, for an unknown cause. So the zero of these shifts is unsure by about that much, and those from the blank were mostly more negative than the measured ones.", "threshold_shift_of_all_cells_V": {"mean": -0.287, "standard_error": 0.1, "cells": 124, "mean_from_the_stack_with_no_layer": -0.021}, "r2SCAN": {"vacuum_step_hafnia_less_silica_eV": -0.881, "slab_gap_eV": 4.541, "highest_filled_state_shares": {"Si": 0.0, "O": 0.95, "Hf": 0.05, "Ga": 0.0, "P": 0.0}, "lowest_empty_state_shares": {"Si": 0.0, "O": 0.4, "Hf": 0.6, "Ga": 0.0, "P": 0.0}, "threshold_shift_V": -0.367, "largest_force_left_eV_per_angstrom": 0.117, "dopants": {"Ga": {"effective_coordination_number": 3.89, "oxygen_bond_angstrom": 1.845, "share_of_its_oxygens_on_Si": 0.12, "share_of_its_oxygens_on_Hf": 0.5}, "P": {"effective_coordination_number": 3.94, "oxygen_bond_angstrom": 1.537, "share_of_its_oxygens_on_Si": 0.21, "share_of_its_oxygens_on_Hf": 0.62}}, "Si_O_Si_bridges": 45, "oxygens_on_one_Si": 6, "O_O_bonds": 0}, "structure_from_the_learned_potentials": {"cell_angstrom": [10.5, 10.5, 30.0], "elements": "Si O O O O O O Si O Si O O Si O Si Si O O O O O O O Si O Si Si Si O Si O O Si O Si O O O Si Si O O O O O O Si Si O O O O O O Si Si O O O O O Si Si O O O O Si O Si O Si Hf O O Hf O O Hf Hf Hf O O Hf O O Hf O O O O O O Hf Hf O O Hf O O O O O O O O Hf O O Hf O O Hf Hf O O Hf O O O O O O Hf O Hf O O O Hf O O O Hf Hf Hf Hf O O O O O Hf Hf Ga O O P P O O O O P O O O O O O Ga O O O P O P O O P", "tags": "11101010101011101001100101010110001111101001011000011100110100110100000121111222111222112121221211121112111222122122121122212111121221212121222211111111111111111111111111", "positions_angstrom": [[8.209, 4.935, 11.943], [3.251, 10.12, 10.948], [4.213, 2.156, 15.716], [4.388, 4.452, 6.188], [2.825, 7.762, 11.666], [7.135, 4.186, 6.121], [2.295, 1.67, 11.922], [8.097, 5.47, 6.496], [4.572, 4.643, 15.725], [2.338, 1.19, 5.932], [6.623, 1.542, 9.888], [5.652, 2.505, 7.565], [5.727, 6.321, 9.13], [7.144, 6.752, 9.77], [10.311, 6.065, 13.781], [0.326, 8.301, 8.557], [8.223, 8.666, 12.105], [5.387, 7.601, 8.165], [7.51, 8.94, 7.099], [7.136, 1.181, 12.547], [3.813, 5.673, 12.659], [2.685, 3.723, 7.9], [7.8, 0.941, 7.689], [1.134, 2.651, 11.414], [9.202, 10.196, 5.543], [6.486, 2.12, 11.408], [0.176, 9.542, 5.875], [2.508, 4.796, 13.042], [9.549, 5.746, 5.795], [3.556, 1.221, 11.033], [10.139, 7.616, 13.344], [5.148, 8.707, 5.904], [6.307, 1.23, 8.337], [0.181, 9.492, 7.489], [2.053, 9.008, 10.991], [7.313, 6.156, 12.552], [9.491, 7.73, 9.369], [4.615, 6.314, 10.292], [8.648, 6.298, 9.375], [5.132, 10.328, 6.16], [9.429, 4.9, 13.049], [1.743, 5.409, 5.96], [5.978, 4.854, 8.402], [1.674, 4.13, 11.808], [0.517, 6.892, 7.767], [3.523, 1.817, 9.521], [4.229, 6.945, 11.742], [0.481, 6.482, 6.193], [0.49, 7.967, 5.407], [2.345, 2.781, 5.474], [3.814, 0.568, 5.614], [5.47, 7.872, 12.31], [1.588, 8.653, 9.478], [1.379, 5.703, 13.749], [2.765, 4.144, 6.33], [6.256, 7.944, 6.835], [9.068, 5.339, 10.613], [5.371, 7.186, 15.738], [8.501, 5.274, 8.072], [4.871, 1.912, 11.662], [6.557, 0.323, 5.497], [7.849, 10.387, 6.428], [7.037, 7.738, 12.797], [0.598, 9.33, 11.695], [1.267, 0.123, 5.302], [1.056, 2.549, 9.768], [5.297, 0.058, 7.786], [2.272, 2.344, 8.645], [1.971, 1.234, 7.516], [5.749, 4.013, 7.011], [7.004, 6.656, 6.216], [9.764, 9.021, 12.613], [10.024, 2.148, 24.262], [9.801, 6.401, 17.758], [10.194, 0.102, 20.104], [0.721, 5.867, 20.584], [4.816, 9.112, 18.671], [3.626, 3.897, 24.689], [2.183, 7.396, 23.167], [4.774, 5.645, 24.255], [8.56, 2.85, 16.592], [7.346, 4.44, 16.154], [7.293, 7.252, 20.96], [10.022, 5.647, 24.271], [6.024, 5.646, 22.67], [6.066, 0.395, 24.636], [5.606, 1.91, 20.427], [4.637, 3.928, 20.664], [8.874, 7.398, 24.698], [4.256, 5.302, 18.179], [8.877, 0.404, 24.697], [4.684, 0.281, 20.792], [8.875, 3.896, 24.692], [4.772, 9.143, 24.261], [1.031, 9.142, 20.558], [0.773, 9.141, 22.686], [6.85, 1.71, 15.979], [0.815, 1.915, 20.516], [1.439, 5.825, 16.457], [0.817, 3.899, 24.635], [6.532, 1.134, 18.716], [1.893, 5.51, 19.049], [1.739, 3.896, 21.015], [3.301, 9.144, 22.873], [10.1, 7.614, 20.097], [1.972, 0.401, 21.121], [5.665, 5.804, 20.585], [8.553, 2.149, 22.873], [0.817, 0.397, 24.635], [7.439, 7.398, 23.164], [2.261, 9.246, 18.996], [3.625, 7.395, 24.688], [10.024, 9.147, 24.272], [3.149, 3.776, 19.271], [8.552, 9.15, 22.886], [3.298, 5.646, 22.872], [5.222, 1.036, 17.12], [0.78, 2.146, 22.68], [10.182, 4.088, 16.777], [7.258, 0.51, 21.034], [0.772, 5.65, 22.684], [3.304, 2.144, 22.879], [6.066, 3.902, 24.636], [8.4, 0.461, 19.246], [3.626, 0.394, 24.692], [5.81, 9.144, 20.504], [1.737, 2.423, 18.922], [5.64, 3.219, 13.937], [8.91, 2.187, 14.416], [7.44, 0.399, 23.169], [1.93, 7.367, 21.112], [8.551, 5.649, 22.882], [6.065, 7.392, 24.631], [8.33, 7.223, 19.048], [7.437, 3.899, 23.164], [6.013, 5.603, 16.884], [4.772, 2.146, 24.268], [10.264, 2.137, 12.219], [6.026, 2.152, 22.685], [4.461, 2.331, 18.623], [0.816, 7.398, 24.645], [6.026, 9.142, 22.678], [2.188, 3.895, 23.163], [2.189, 0.395, 23.165], [6.974, 1.914, 14.176], [3.163, 7.967, 17.13], [7.93, 3.591, 18.499], [4.425, 3.404, 14.862], [10.129, 1.448, 13.684], [7.166, 8.219, 14.389], [9.109, 1.261, 17.614], [9.314, 2.527, 20.225], [9.315, 5.056, 20.057], [3.431, 9.202, 18.006], [7.25, 3.621, 11.609], [0.841, 1.547, 14.485], [6.729, 5.948, 18.842], [7.288, 3.849, 20.89], [9.781, 6.078, 15.323], [3.13, 3.618, 14.002], [2.776, 6.284, 17.613], [7.442, 7.504, 16.863], [6.116, 9.636, 16.2], [3.483, 10.441, 17.128], [10.438, 5.586, 16.643], [9.607, 10.46, 13.428], [6.505, 8.227, 15.838], [4.705, 7.448, 20.696], [7.636, 9.09, 19.146], [8.48, 3.777, 19.885]]}, "structure_after_r2SCAN": {"cell_angstrom": [10.5, 10.5, 30.0], "elements": "Si O O O O O O Si O Si O O Si O Si Si O O O O O O O Si O Si Si Si O Si O O Si O Si O O O Si Si O O O O O O Si Si O O O O O O Si Si O O O O O Si Si O O O O Si O Si O Si Hf O O Hf O O Hf Hf Hf O O Hf O O Hf O O O O O O Hf Hf O O Hf O O O O O O O O Hf O O Hf O O Hf Hf O O Hf O O O O O O Hf O Hf O O O Hf O O O Hf Hf Hf Hf O O O O O Hf Hf Ga O O P P O O O O P O O O O O O Ga O O O P O P O O P", "tags": "11101010101011101001100101010110001111101001011000011100110100110100000121111222111222112121221211121112111222122122121122212111121221212121222211111111111111111111111111", "positions_angstrom": [[8.27, 4.79, 11.903], [3.325, 10.004, 10.888], [4.282, 1.833, 15.7], [4.388, 4.452, 6.188], [2.888, 7.647, 11.651], [7.135, 4.186, 6.121], [2.293, 1.487, 11.871], [8.097, 5.47, 6.496], [4.55, 4.341, 15.819], [2.338, 1.19, 5.932], [6.631, 1.483, 9.879], [5.652, 2.505, 7.565], [5.742, 6.317, 9.124], [7.159, 6.754, 9.761], [10.401, 5.879, 13.758], [0.326, 8.301, 8.557], [8.299, 8.449, 12.049], [5.387, 7.601, 8.165], [7.51, 8.94, 7.099], [7.149, 1.023, 12.501], [3.883, 5.51, 12.642], [2.685, 3.723, 7.9], [7.8, 0.941, 7.689], [1.16, 2.51, 11.398], [9.202, 10.196, 5.543], [6.505, 2.009, 11.408], [0.176, 9.542, 5.875], [2.599, 4.612, 13.046], [9.549, 5.746, 5.795], [3.584, 1.111, 10.992], [10.194, 7.438, 13.368], [5.148, 8.707, 5.904], [6.307, 1.23, 8.337], [0.181, 9.492, 7.489], [2.122, 8.893, 10.971], [7.332, 5.962, 12.51], [9.505, 7.719, 9.38], [4.644, 6.235, 10.285], [8.658, 6.286, 9.377], [5.132, 10.328, 6.16], [9.511, 4.75, 12.979], [1.743, 5.409, 5.96], [5.978, 4.854, 8.402], [1.758, 3.957, 11.814], [0.517, 6.892, 7.767], [3.521, 1.79, 9.515], [4.278, 6.814, 11.756], [0.481, 6.482, 6.193], [0.49, 7.967, 5.407], [2.345, 2.781, 5.474], [3.814, 0.568, 5.614], [5.532, 7.72, 12.325], [1.619, 8.607, 9.454], [1.473, 5.547, 13.715], [2.765, 4.144, 6.33], [6.256, 7.944, 6.835], [9.08, 5.277, 10.572], [5.549, 6.759, 15.557], [8.501, 5.274, 8.072], [4.886, 1.802, 11.649], [6.557, 0.323, 5.497], [7.849, 10.387, 6.428], [7.108, 7.545, 12.762], [0.669, 9.152, 11.703], [1.267, 0.123, 5.302], [1.051, 2.499, 9.754], [5.297, 0.058, 7.786], [2.272, 2.344, 8.645], [1.971, 1.234, 7.516], [5.749, 4.013, 7.011], [7.004, 6.656, 6.216], [9.825, 8.82, 12.589], [10.3, 1.561, 24.2], [9.996, 5.892, 17.737], [10.45, -0.473, 19.961], [0.986, 5.292, 20.532], [4.998, 8.484, 18.665], [3.902, 3.309, 24.626], [2.46, 6.808, 23.104], [5.051, 5.058, 24.192], [8.688, 2.385, 16.56], [7.392, 3.96, 16.182], [7.561, 6.666, 20.923], [10.298, 5.06, 24.208], [6.3, 5.059, 22.608], [6.342, -0.192, 24.574], [5.867, 1.343, 20.386], [4.888, 3.359, 20.65], [9.151, 6.811, 24.635], [4.519, 4.859, 18.278], [9.154, -0.183, 24.634], [4.944, -0.278, 20.756], [9.152, 3.308, 24.63], [5.049, 8.555, 24.198], [1.267, 8.558, 20.493], [1.05, 8.553, 22.623], [6.956, 1.288, 15.903], [1.074, 1.317, 20.445], [1.603, 5.342, 16.386], [1.093, 3.311, 24.573], [6.725, 0.54, 18.634], [2.08, 4.9, 18.94], [2.014, 3.325, 20.96], [3.578, 8.557, 22.81], [10.345, 7.03, 20.106], [2.218, -0.197, 21.052], [5.906, 5.232, 20.52], [8.83, 1.561, 22.811], [1.094, -0.19, 24.573], [7.716, 6.81, 23.101], [2.442, 8.634, 18.892], [3.902, 6.808, 24.625], [10.301, 8.559, 24.21], [3.393, 3.241, 19.263], [8.829, 8.562, 22.824], [3.574, 5.058, 22.809], [5.375, 0.595, 17.055], [1.057, 1.559, 22.617], [10.287, 3.652, 16.6], [7.526, -0.037, 20.951], [1.048, 5.063, 22.621], [3.581, 1.557, 22.816], [6.343, 3.315, 24.573], [8.628, -0.091, 19.142], [3.903, -0.194, 24.629], [6.05, 8.579, 20.45], [2.024, 1.844, 18.882], [5.68, 3.012, 13.984], [8.962, 1.975, 14.353], [7.716, -0.189, 23.106], [2.2, 6.782, 21.035], [8.828, 5.061, 22.82], [6.342, 6.805, 24.569], [8.583, 6.682, 19.067], [7.713, 3.311, 23.101], [6.169, 5.238, 16.861], [5.049, 1.558, 24.205], [10.287, 1.97, 12.17], [6.303, 1.565, 22.622], [4.719, 1.836, 18.583], [1.092, 6.81, 24.582], [6.303, 8.554, 22.616], [2.464, 3.308, 23.1], [2.466, -0.193, 23.102], [7.02, 1.718, 14.146], [3.411, 7.389, 17.045], [8.17, 3.047, 18.476], [4.45, 3.126, 14.903], [10.168, 1.244, 13.616], [7.335, 7.958, 14.349], [9.257, 0.751, 17.488], [9.58, 1.955, 20.155], [9.575, 4.481, 20.031], [3.649, 8.613, 17.946], [7.316, 3.475, 11.596], [0.888, 1.315, 14.405], [6.997, 5.419, 18.787], [7.551, 3.262, 20.847], [9.924, 5.774, 15.309], [3.188, 3.407, 14.002], [2.993, 5.7, 17.527], [7.552, 7.059, 16.785], [6.223, 9.199, 16.198], [3.708, 9.891, 17.117], [10.601, 5.144, 16.562], [9.619, 10.272, 13.358], [6.642, 7.818, 15.771], [4.982, 6.879, 20.719], [7.879, 8.535, 19.109], [8.744, 3.208, 19.85]]}, "run_times": ["melt and quench of 2 cells with the learned potential PET-MAD, 64 runs (170 atoms): 2,056 to 5,456 s each on 4 vCPUs (AMD EPYC, Intel Xeon).", "r²SCAN relaxation, 127 runs (170 atoms): 117 to 1,226 s each on 16 vCPUs (AMD EPYC, Intel Xeon).", "HSE06 single point, 4 runs (170 atoms): 515 to 1,251 s each on 16 vCPUs (AMD EPYC, Intel Xeon)."]}